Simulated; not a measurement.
{"material": "amorphous SiO₂/largely crystalline HfO₂ with an oxide layer of 75% C and 25% Dy", "family": "dipole layers between amorphous silica and largely crystalline hafnia", "design": {"dopant": "Dy", "codopant": "C", "share": 75}, "added_cations_1e14_per_cm2": {"C": 5.44, "Dy": 1.81}, "method": "Learned potentials made this structure. NEP89 quenched the two films, and PET-MAD relaxed them, and then, with every mass set to 25 u, melted the middle of the stack at 5000 K, held it at 3200 K for 4.5 ps, cooled it to 1400 K in 9 ps and then to 100 K, and relaxed it. r²SCAN in our DFT code at 500 eV (PAW, Γ point, dipole correction) then relaxed it for up to 12 steps, towards 0.12 eV/Å. Atoms tagged 0 stayed where the potentials put them, and those tagged 2 moved as one body. The undoped stacks' and crystalline oxides' values were calculated beforehand in our DFT code, with the same PAW files. A threshold shift is the vacuum step of a blank, which is the same stack with a layer of HfO₂, less this stack's. The learned potential is poor for open 4f shells, so it melted Y in place of Dy, and only the DFT relaxation tells the two apart. There Dy is trivalent, with its 4f electrons held in the core, so their levels are left out of the gap. In trials with C alone, no chain of bonds joined the silica to the hafnia in 12 of 16 cells. The shift of such a cell is that of two separate faces with the oxide between them, and not of a bonded gate stack. About half of the carbon was free CO₂.", "check_against_measurements": "This method missed its check: for six elements, differences between mean shifts were 0.32 V off, where 0.25 was allowed and predicting no change gives 0.44. That supports a large change's direction, and not its size. The other quantities are unchecked. No measured shift was compared for C. Measured with Dy alone, in other stacks: about −0.25 V from a 1 nm cap, of which an unknown share reached the interface (Van Elshocht et al., Journal of Vacuum Science and Technology B 27, 209, 2009).", "limits": "There is no silicon channel, gate metal or fixed charge, and the layer was put at the interface by hand. The potentials have no explicit long-range electrostatics. PET-MAD's energies favour large dipoles more than r²SCAN's do, so it probably exaggerates differences between layers. The slab's free faces can set its gap. The melt's height is fixed by an assumed volume for each oxide, which the added thickness mostly repeats.", "note": "This is one small glass. Its step scatters from glass to glass by 0.6 to 1.2 V, depending on the layer, so only the mean of many is a prediction. A state's shares are as our DFT code divides it among the atoms, and another division would give other shares.", "caution": "Some of these results are doubtful; see the notes after them.", "zero_of_the_shifts": "The blank only adds HfO₂ to HfO₂, which should shift nothing, yet its vacuum step lies 0.26 ± 0.05 V from that of the stack with no layer, for an unknown cause. So the zero of these shifts is unsure by about that much, and those from the blank were mostly more negative than the measured ones.", "r2SCAN": {"vacuum_step_hafnia_less_silica_eV": -0.657, "slab_gap_eV": 3.858, "highest_filled_state_shares": {"Si": 0.01, "O": 0.93, "Hf": 0.01, "C": 0.01, "Dy": 0.03}, "lowest_empty_state_shares": {"Si": 0.05, "O": 0.47, "Hf": 0.0, "C": 0.48, "Dy": 0.0}, "threshold_shift_V": -1.364, "largest_force_left_eV_per_angstrom": 2.011, "dopants": {"C": {"effective_coordination_number": 2.15, "oxygen_bond_angstrom": 1.185, "share_of_its_oxygens_on_Si": 0.0, "share_of_its_oxygens_on_Hf": 0.23}, "Dy": {"effective_coordination_number": 5.09, "oxygen_bond_angstrom": 2.237, "share_of_its_oxygens_on_Si": 0.11, "share_of_its_oxygens_on_Hf": 0.44}}, "Si_O_Si_bridges": 47, "oxygens_on_one_Si": 1, "O_O_bonds": 0}, "structure_from_the_learned_potentials": {"cell_angstrom": [10.5, 10.5, 30.0], "elements": "Si O O Si O O Si O O O O O O O O O O O Si Si O Si O O O O Si Si O O Si O O Si Si O Si O Si Si O O O O Si Si O O O O O O O Si Si O O O Si Si Si O O Si O O O Si O O O Si O Hf Hf O Hf O O O Hf O O Hf O O O O O O Hf Hf Hf O O O O Hf O Hf Hf O O Hf Hf O O Hf O Hf Hf O Hf O Hf O Hf O O O O O Hf O O Hf O O O Hf O O O O O O O O O O O Hf O Hf O O O O C O O C C C C Dy C O O O O O O O Dy O O", "tags": "11011001011100100110111101100100010001010000011110010010001101101000101011122212211221222112121122221112122112222112111122112212112121122122111211111111111111111111111", "positions_angstrom": [[3.886, 9.452, 11.508], [3.515, 6.626, 9.812], [6.627, 9.704, 5.402], [9.338, 0.983, 10.915], [8.097, 6.54, 11.956], [6.718, 4.893, 7.596], [4.509, 2.993, 8.309], [5.874, 2.944, 9.187], [7.6, 8.615, 7.694], [10.41, 0.301, 11.977], [5.524, 5.707, 11.525], [6.728, 9.716, 9.917], [5.556, 5.339, 5.259], [1.045, 4.351, 5.919], [3.867, 9.768, 9.896], [8.348, 3.036, 8.259], [1.243, 9.675, 5.533], [7.569, 4.696, 10.173], [2.548, 3.719, 12.138], [0.204, 8.68, 6.309], [4.083, 7.872, 11.917], [6.804, 10.182, 11.473], [2.41, 9.763, 12.248], [10.297, 8.266, 12.422], [4.457, 6.346, 7.378], [7.796, 1.021, 11.47], [4.056, 6.373, 11.31], [7.862, 9.688, 6.479], [9.864, 2.401, 6.222], [1.996, 3.053, 10.785], [4.021, 10.445, 8.418], [7.293, 3.114, 5.811], [2.915, 6.08, 5.286], [0.94, 2.381, 9.715], [3.371, 5.82, 8.441], [4.822, 3.277, 6.729], [7.117, 3.914, 8.84], [9.424, 0.074, 9.55], [1.555, 5.878, 6.175], [6.971, 6.025, 10.868], [3.652, 4.265, 8.858], [3.831, 10.454, 5.298], [1.917, 5.953, 7.756], [3.85, 1.557, 8.508], [6.113, 4.17, 6.257], [0.839, 9.453, 11.832], [6.624, 7.11, 9.702], [2.453, 2.083, 18.907], [5.256, 10.262, 11.98], [1.891, 1.73, 6.151], [5.171, 9.845, 7.437], [1.28, 0.837, 9.334], [8.015, 0.734, 6.967], [0.844, 2.901, 6.656], [8.804, 8.013, 11.766], [9.223, 9.119, 5.801], [2.683, 10.059, 7.583], [0.941, 3.118, 8.269], [0.402, 9.948, 9.161], [7.478, 8.429, 9.276], [2.395, 0.167, 6.096], [3.058, 5.247, 11.985], [7.698, 9.09, 12.309], [8.362, 2.306, 6.788], [0.998, 8.978, 10.299], [4.749, 7.971, 5.379], [0.517, 7.113, 5.918], [4.431, 6.442, 5.764], [8.866, 8.155, 10.129], [0.293, 8.938, 7.916], [10.005, 2.42, 10.52], [5.069, 9.499, 5.838], [4.687, 0.047, 14.724], [6.208, 1.954, 20.578], [9.08, 0.429, 19.421], [3.678, 9.072, 22.922], [4.796, 7.324, 23.211], [6.161, 0.321, 24.683], [2.25, 0.333, 20.766], [3.677, 5.577, 22.922], [4.793, 0.322, 23.208], [2.274, 7.277, 20.667], [10.225, 3.788, 21.027], [7.459, 9.066, 24.312], [3.678, 2.075, 22.92], [10.268, 7.209, 21.099], [8.929, 5.57, 22.923], [6.205, 2.067, 22.725], [8.603, 0.316, 24.733], [3.057, 2.868, 13.322], [9.122, 7.163, 19.432], [2.211, 9.071, 24.315], [1.306, 5.538, 20.527], [3.354, 3.824, 24.735], [5.007, 5.568, 18.979], [7.414, 7.59, 20.35], [8.603, 3.815, 24.732], [4.793, 3.825, 23.208], [8.608, 7.318, 24.739], [7.456, 2.066, 24.309], [3.609, 0.366, 19.097], [10.326, 2.037, 18.962], [10.235, 0.43, 21.088], [2.208, 2.073, 24.31], [3.595, 7.25, 18.837], [0.912, 3.823, 24.684], [8.93, 9.066, 22.922], [1.211, 9.042, 20.567], [1.268, 1.742, 15.822], [10.047, 7.318, 23.214], [10.043, 3.818, 23.209], [0.959, 9.061, 22.731], [7.458, 5.567, 24.312], [10.066, 9.058, 19.334], [6.072, 9.068, 20.587], [3.36, 7.325, 24.741], [1.255, 2.083, 20.561], [10.346, 5.558, 18.977], [8.136, 1.33, 14.862], [0.75, 6.21, 14.338], [6.207, 9.064, 22.727], [6.166, 7.318, 24.685], [3.675, 3.778, 18.664], [5.456, 3.829, 21.076], [6.162, 3.821, 24.683], [2.208, 5.573, 24.314], [4.958, 7.342, 21.062], [0.955, 2.066, 22.727], [7.431, 0.086, 20.49], [9.264, 3.81, 19.306], [6.206, 5.568, 22.726], [0.388, 3.765, 16.521], [0.956, 5.567, 22.729], [2.338, 3.815, 20.756], [8.062, 5.248, 15.109], [3.354, 0.324, 24.733], [8.928, 2.066, 22.919], [4.93, 0.314, 21.04], [0.917, 7.318, 24.69], [0.912, 0.323, 24.684], [4.99, 2.085, 19.067], [6.159, 5.702, 20.561], [8.242, 10.083, 17.701], [10.044, 0.317, 23.209], [3.731, 7.495, 16.966], [3.72, 0.43, 17.133], [8.181, 4.105, 17.118], [0.273, 5.619, 10.294], [7.903, 8.944, 17.172], [9.608, 5.88, 8.308], [7.04, 8.908, 16.266], [0.847, 2.754, 16.206], [10.202, 5.757, 9.293], [8.113, 4.703, 16.121], [7.149, 1.92, 14.906], [4.818, 9.232, 16.344], [0.774, 5.31, 13.639], [6.2, 2.596, 14.968], [7.922, 5.236, 19.736], [8.439, 7.836, 17.589], [3.723, 3.487, 16.803], [5.09, 9.129, 18.857], [2.476, 5.506, 18.799], [0.788, 4.366, 12.931], [3.779, 1.784, 15.344], [2.474, 9.092, 18.971], [7.875, 2.367, 19.544]]}, "structure_after_r2SCAN": {"cell_angstrom": [10.5, 10.5, 30.0], "elements": "Si O O Si O O Si O O O O O O O O O O O Si Si O Si O O O O Si Si O O Si O O Si Si O Si O Si Si O O O O Si Si O O O O O O O Si Si O O O Si Si Si O O Si O O O Si O O O Si O Hf Hf O Hf O O O Hf O O Hf O O O O O O Hf Hf Hf O O O O Hf O Hf Hf O O Hf Hf O O Hf O Hf Hf O Hf O Hf O Hf O O O O O Hf O O Hf O O O Hf O O O O O O O O O O O Hf O Hf O O O O C O O C C C C Dy C O O O O O O O Dy O O", "tags": "11011001011100100110111101100100010001010000011110010010001101101000101011122212211221222112121122221112122112222112111122112212112121122122111211111111111111111111111", "positions_angstrom": [[3.886, 9.637, 11.69], [3.51, 6.661, 9.794], [6.627, 9.704, 5.402], [9.308, 1.021, 10.821], [8.073, 6.566, 11.93], [6.718, 4.893, 7.596], [4.509, 2.993, 8.309], [5.88, 2.936, 9.168], [7.6, 8.615, 7.694], [10.291, 0.292, 11.919], [5.476, 5.796, 11.528], [6.732, 9.733, 9.838], [5.556, 5.339, 5.259], [1.045, 4.351, 5.919], [3.862, 9.872, 9.967], [8.348, 3.036, 8.259], [1.243, 9.675, 5.533], [7.522, 4.697, 10.187], [2.46, 3.857, 12.06], [0.204, 8.68, 6.309], [4.062, 7.995, 11.92], [6.825, 10.261, 11.366], [2.257, 9.866, 12.16], [10.257, 8.26, 12.416], [4.457, 6.346, 7.378], [7.777, 1.104, 11.337], [4.017, 6.496, 11.317], [7.862, 9.688, 6.479], [9.864, 2.401, 6.222], [1.918, 3.248, 10.684], [4.021, 10.445, 8.418], [7.293, 3.114, 5.811], [2.915, 6.08, 5.286], [0.929, 2.411, 9.709], [3.371, 5.82, 8.441], [4.822, 3.277, 6.729], [7.117, 3.914, 8.84], [9.418, 0.119, 9.455], [1.555, 5.878, 6.175], [6.933, 6.044, 10.867], [3.652, 4.265, 8.858], [3.831, 10.454, 5.298], [1.917, 5.953, 7.756], [3.85, 1.557, 8.508], [6.113, 4.17, 6.257], [0.742, 9.462, 11.786], [6.62, 7.104, 9.671], [1.363, 1.226, 17.96], [5.323, 10.497, 11.859], [1.891, 1.73, 6.151], [5.171, 9.845, 7.437], [1.291, 0.857, 9.374], [8.015, 0.734, 6.967], [0.844, 2.901, 6.656], [8.779, 8.027, 11.727], [9.223, 9.119, 5.801], [2.683, 10.059, 7.583], [0.941, 3.118, 8.269], [0.405, 9.976, 9.14], [7.47, 8.425, 9.262], [2.395, 0.167, 6.096], [2.994, 5.387, 11.998], [7.686, 9.136, 12.193], [8.362, 2.306, 6.788], [0.91, 8.957, 10.268], [4.749, 7.971, 5.379], [0.517, 7.113, 5.918], [4.431, 6.442, 5.764], [8.865, 8.157, 10.091], [0.293, 8.938, 7.916], [9.99, 2.457, 10.49], [5.069, 9.499, 5.838], [4.064, -0.636, 13.79], [5.095, 1.105, 19.552], [7.947, -0.42, 18.39], [2.518, 8.239, 21.897], [3.636, 6.49, 22.186], [5.001, -0.512, 23.658], [1.108, -0.522, 19.779], [2.517, 4.744, 21.897], [3.634, -0.511, 22.183], [1.136, 6.46, 19.68], [9.092, 2.944, 19.994], [6.299, 8.233, 23.286], [2.518, 1.241, 21.895], [9.126, 6.372, 20.073], [7.769, 4.736, 21.898], [5.045, 1.233, 21.7], [7.443, -0.517, 23.708], [3.003, 2.798, 13.046], [8.002, 6.301, 18.415], [1.051, 8.238, 23.29], [0.169, 4.719, 19.532], [2.194, 2.991, 23.71], [3.915, 4.788, 17.967], [6.28, 6.753, 19.296], [7.443, 2.982, 23.707], [3.633, 2.992, 22.183], [7.448, 6.485, 23.714], [6.296, 1.233, 23.284], [2.481, -0.488, 18.124], [9.208, 1.182, 17.92], [9.081, -0.394, 20.054], [1.048, 1.24, 23.286], [2.478, 6.421, 17.835], [-0.248, 2.99, 23.659], [7.77, 8.233, 21.897], [0.066, 8.202, 19.564], [0.528, 1.125, 14.628], [8.887, 6.485, 22.189], [8.883, 2.985, 22.184], [-0.201, 8.228, 21.706], [6.298, 4.734, 23.286], [8.94, 8.221, 18.315], [4.952, 8.229, 19.573], [2.2, 6.492, 23.716], [0.106, 1.23, 19.555], [9.244, 4.72, 17.957], [6.898, -0.008, 14.124], [0.229, 5.952, 14.523], [5.047, 8.231, 21.702], [5.006, 6.485, 23.66], [2.596, 2.97, 17.89], [4.247, 2.993, 19.971], [5.002, 2.988, 23.658], [1.048, 4.74, 23.289], [3.826, 6.518, 20.029], [-0.205, 1.233, 21.702], [6.301, -0.744, 19.465], [8.158, 2.964, 18.26], [5.046, 4.735, 21.701], [-0.454, 3.042, 15.496], [-0.204, 4.734, 21.704], [1.212, 2.981, 19.748], [7.13, 4.791, 14.208], [2.194, -0.509, 23.708], [7.768, 1.232, 21.894], [3.792, -0.531, 20.009], [-0.243, 6.484, 23.665], [-0.248, -0.51, 23.659], [3.914, 1.186, 18.026], [5.053, 4.884, 19.543], [7.029, 9.16, 16.718], [8.884, -0.516, 22.184], [2.608, 6.671, 15.951], [2.626, -0.457, 16.129], [7.312, 3.401, 16.054], [0.256, 5.753, 10.26], [6.802, 8.013, 16.145], [9.579, 5.886, 8.264], [5.971, 7.926, 15.213], [0.083, 2.092, 15.108], [10.177, 5.827, 9.258], [7.216, 4.123, 15.138], [6.044, 0.698, 14.492], [3.791, 8.38, 15.399], [0.532, 5.173, 13.736], [5.379, 1.591, 14.938], [6.817, 4.395, 18.725], [7.408, 6.935, 16.539], [2.564, 2.735, 16.02], [4.0, 8.278, 17.824], [1.375, 4.69, 17.848], [0.766, 4.345, 12.912], [3.045, 1.112, 14.622], [1.359, 8.252, 17.971], [6.761, 1.534, 18.524]]}, "notes_on_the_results": {"known_limit": "Where our DFT code holds a lanthanide's 4f shell in the core, it uses pslibrary's PAW files with an added f projector. That projector was set by agreement with VASP, so a repeat in VASP isn't wholly independent. "}, "run_times": ["melt and quench of 2 cells with the learned potential PET-MAD, 64 runs (167 atoms): 2,157 to 5,094 s each on 4 vCPUs (AMD EPYC, Intel Xeon).", "r²SCAN relaxation in our DFT code, 122 runs (167 atoms): 182 to 1,385 s each on 16 vCPUs (AMD EPYC, Intel Xeon).", "HSE06 single point in our DFT code, 4 runs (167 atoms): 470 to 719 s each on 16 vCPUs (AMD EPYC).", "r²SCAN relaxation in our DFT code (167 atoms): 643 s on 16 vCPUs (AMD EPYC)."]}